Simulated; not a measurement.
{"formula": "Pd5TlAs", "space_group": "P4/mmm", "property": "orbital make-up of the electronic states", "method": {"name": "r²SCAN, with Löwdin's projections of the states", "program": "our DFT code", "known_error": "In our tests on 61 crystals, our DFT code and VASP agreed within 0.05 eV on a centre and 1 point on a share nine times in ten, but another choice of orbitals often changes a share by 10 to 60% of itself, and typically moves a centre by 0.1 eV, or by 0.3 for an early metal's d and 0.7 for a metal's p."}, "notes": ["Our DFT code projects the states on free atoms' orbitals, made orthogonal by Löwdin's method, and our own script averages over energy, so counts and shares are approximate.", "A shell's centre is the mean energy of the middle 80% of its filled states, over all its element's atoms, and its marks are the means around their 10% and 90% points. Its count includes its share of the bonds, so a formally empty shell has one too.", "Energies are from the Fermi level, and states are counted down to −12 eV, or −17 for Tl 6s, Tl 6p, As 4s and As 4p. A shell may have gaps between its marks, so its centre is a mean and needn't be a level. Weight in a distant band can pull a mark far out, and the centre too.", "Densities of states are of both spins, and are converged to about 5%, except beside narrow peaks and in dips. Those at the Fermi level are averaged over about 0.1 eV, so beside a steep edge they take in its tail.", "The rest of the states lies in shells that aren't named, such as most elements' outer s, or in no orbital, as between the atoms. Most metals' empty p shells aren't projected on, so their neighbours' counts and shares take in part of that weight.", "These states are calculated without spin–orbit coupling, which would split Tl 6p."], "structure": {"cell": {"a": 4.03, "c": 7.114}, "sites": [["Pd", "1a", 0, 0, 0], ["Pd", "4i", 0, 0.5, 0.2928], ["Tl", "1c", 0.5, 0.5, 0], ["As", "1b", 0, 0, 0.5]], "relaxed_in": "r²SCAN", "starting_structure": "a calculated one from the Materials Project"}, "values": {"filled_shells": {"Pd 4d": {"electrons_per_atom": 9.3, "centre_eV": -2.95, "lower_mark_eV": -4.9, "upper_mark_eV": -1.4}, "Tl 6s": {"electrons_per_atom": 1.3, "centre_eV": -7.12, "lower_mark_eV": -8.7, "upper_mark_eV": -1.3}, "Tl 6p": {"electrons_per_atom": 1.9, "centre_eV": -3.62, "lower_mark_eV": -5.9, "upper_mark_eV": -1.1}, "As 4s": {"electrons_per_atom": 1.5, "centre_eV": -12.51, "lower_mark_eV": -13.0, "upper_mark_eV": -6.2}, "As 4p": {"electrons_per_atom": 3.4, "centre_eV": -4.96, "lower_mark_eV": -6.4, "upper_mark_eV": -1.0}}, "states_at_the_fermi_level_per_eV_per_atom": 0.15, "mean_states_per_eV_per_atom_in_ranges_from_the_fermi_level": {"−1.5 to 0 eV": 0.64, "−0.3 to 0 eV": 0.14, "0 to 0.3 eV": 0.19, "0 to 1.5 eV": 0.37}, "shares_at_the_fermi_level_percent": {"Pd 4d": 50, "As 4p": 20, "Tl 6p": 14, "Tl 6s": 4, "As 4s": 2, "the rest": 10}, "states_at_the_fermi_level_per_eV_per_atom_of_its_element": {"Pd 4d": 0.11, "Tl 6s": 0.041, "Tl 6p": 0.15, "As 4s": 0.027, "As 4p": 0.21}}, "ground_state": {"method": "r²SCAN", "program": "our DFT code", "energy_above_hull_meV_per_atom": 0, "magnetic_order": "none"}, "notes_on_the_results": {"notes": ["Within 1.5 eV of the Fermi level the density of states, per eV and atom and averaged over about 0.1 eV, is highest (1.29) at −1.20 eV. Within 1.5 eV of the Fermi level it is lowest (0.13) at −0.10 eV."]}, "run_times": {"this_property": ["Our DFT code, r²SCAN single point with density of states (7 atoms, 405 k-points, 2,304-point k-mesh for the density of states): 28 s on 4 vCPUs (AMD EPYC)."]}}